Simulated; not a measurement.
{"formula": "HfNb3Ru4", "space_group": "Pmmm", "property": "relaxed structure and formation energy", "method": {"name": "r²SCAN", "program": "dft", "known_error": "On alloys and other crystals with few anions or none in our tests, it missed measured formation enthalpies by 0.05 eV per atom and volumes by 1.5% on average. Its competing phases and elements may have used any of our builds. Put on one zero, their energies agreed within 0.13 meV per atom in nine of ten, but about one magnetic run in fifty ended in another state."}, "notes": ["A learned potential took the relaxation's first steps, and DFT finished it. No distortion of lower symmetry was looked for, except any that an order of spins or orbitals brings, so the crystal may be unstable against one.", "The values with spin–orbit coupling rest on a further run, with no atom moved and the spins started along c. All the others leave it out.", "The hull is built from a list of measured and predicted phases of these elements, in the same method. Most of those were relaxed by a learned potential and then loosely by DFT, which in a few left the potential's cell as it was.", "In our tests the cohesive energies of 22 transition metals missed by 0.4 eV per atom on average, and a compound carries its elements' errors in proportion.", "The states at the Fermi level are averaged over about 0.1 eV.", "A label such as Nb1 counts that element's sites, in the structure's order.", "The formation energy is relative to hcp Hf, bcc Nb and hcp Ru.", "Our list of phases has no other structure of this formula, so none was compared.", "The magnetic orders were compared without spin–orbit coupling, which is strong on Ru, and can change which is lowest.", "r²SCAN can give a metal moments that are too large, or that the real one lacks, and can choose the wrong order."], "structure": {"cell": {"a": 3.158, "b": 4.505, "c": 9.032}, "sites": [["Hf", "1a", 0, 0, 0], ["Nb", "1c", 0, 0, 0.5], ["Nb", "2r", 0, 0.5, 0.2572], ["Ru", "1f", 0.5, 0.5, 0], ["Ru", "1h", 0.5, 0.5, 0.5], ["Ru", "2s", 0.5, 0, 0.2479]], "relaxed_in": "r²SCAN", "before_relaxation": {"source": "a calculated one from the Alexandria database", "space_group": "Pmmm", "cell": {"a": 3.345, "b": 4.426, "c": 8.833}, "sites": [["Hf", "1a", 0, 0, 0], ["Nb", "1c", 0, 0, 0.5], ["Nb", "2r", 0, 0.5, 0.2585], ["Ru", "1f", 0.5, 0.5, 0], ["Ru", "1h", 0.5, 0.5, 0.5], ["Ru", "2s", 0.5, 0, 0.2515]]}}, "values": {"formation_energy_eV_per_atom": -0.368, "energy_above_hull_meV_per_atom": 80, "cohesive_energy_eV_per_atom": 6.72, "band_gap_eV": 0.0, "states_at_fermi_level_per_eV_per_atom": 0.98, "unenhanced_sommerfeld_coefficient_mJ_per_K2_per_mol_of_atoms": 2.31, "density_g_per_cm3": 11.13, "volume_Å3_per_atom": 16.06, "magnetic_order": "ferromagnetic", "kind_of_order_is_decided_in_this_method": true, "net_moment_μB_per_formula_unit": 1.37, "formation_energy_with_spin_orbit_eV_per_atom": -0.371, "band_gap_with_spin_orbit_eV": 0.0, "states_at_fermi_level_with_spin_orbit_per_eV_per_atom": 0.98, "dimensions_of_bonding": 3, "is_polar": false, "nearest_neighbours_Å": {"Nb–Ru": 2.7, "Hf–Ru": 2.74}, "neighbours": {"Hf": "8 Ru (4 at 2.74 and 4 at 2.75 Å), 2 Hf at 3.16 Å and 4 Nb at 3.24 Å", "Nb1": "8 Ru (4 at 2.75 and 4 at 2.77 Å) and 6 Nb (4 at 3.14 and 2 at 3.16 Å)", "Nb2": "8 Ru (2 at 2.70, 4 at 2.75 and 2 at 2.81 Å), 4 Nb (2 at 3.14 and 2 at 3.16 Å) and 2 Hf at 3.24 Å", "Ru1": "4 Hf at 2.75 Å, 4 Nb at 2.81 Å and 6 Ru (2 at 3.16 and 4 at 3.18 Å)", "Ru2": "8 Nb (4 at 2.70 and 4 at 2.75 Å) and 6 Ru (2 at 3.16 and 4 at 3.20 Å)", "Ru3": "2 Hf at 2.74 Å, 6 Nb (4 at 2.75 and 2 at 2.77 Å) and 6 Ru (2 at 3.16, 2 at 3.18 and 2 at 3.20 Å)"}, "lowest_mixture_of_other_formulas": [{"formula": "NbRu", "space_group": "Immm", "share_of_atoms": 0.75, "formation_energy_eV_per_atom": -0.309, "structure_is_by_analogy": true}, {"formula": "HfRu", "space_group": "Pm-3m", "share_of_atoms": 0.25, "formation_energy_eV_per_atom": -0.864, "structure_is_from": "the Materials Project"}], "energy_above_that_mixture_meV_per_atom": 80}, "run_times": {"relaxation_and_ground_state": ["The learned potential PET-MAD, first guess at the structure, which DFT may not use (8 atoms): 10 s on 4 vCPUs (Intel Xeon).", "r²SCAN single point, 8 runs (8 atoms): from 11 s (252 k-points, light settings) to 23 s (252 k-points, spin-polarised, light settings) on 4 vCPUs (AMD EPYC), summing to 2.4 min.", "r²SCAN single point, 11 runs (spin-polarised): from 13 s (16 atoms, 120 k-points, light settings) to 50 s (16 atoms, 352 k-points) on 16 vCPUs, summing to 4.3 min.", "r²SCAN relaxation, 2 runs (8 atoms, spin-polarised): 20 s (288 k-points, 6 steps) and 21 s (704 k-points, 4 steps) on 16 vCPUs (AMD EPYC).", "r²SCAN single point, 6 runs (16 atoms, spin-polarised, light settings): from 35 s (144 k-points) to 2.0 min (120 k-points) on 16 vCPUs, summing to 7.4 min.", "r²SCAN single point with band energies (8 atoms, 704 k-points, bands at 296 k-points, spin-polarised): 37 s on 16 vCPUs (Intel Xeon).", "r²SCAN single point with density of states (8 atoms, 180 k-points, 1,440-point k-mesh for the density of states, spin-polarised): 14 s on 16 vCPUs (AMD EPYC).", "r²SCAN+SOC single point with density of states (8 atoms, 180 k-points, 1,440-point k-mesh for the density of states): 81 s on 16 vCPUs (Intel Xeon).", "Together these used 4.1 vCPU-hours."]}}